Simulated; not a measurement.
{"formula": "Ag3CuSe2", "space_group": "I4_132", "property": "electric field gradients and quadrupole couplings", "method": {"name": "r²SCAN", "program": "dft", "known_error": "In our tests on 74 crystals, 83 quadrupole couplings of various elements lay typically 10% from the measured ones, and within 25% four times in five, though small ones can be far off."}, "notes": ["The gradients are for atoms at rest. Vzz is the tensor's principal value of largest size. A coupling is the size of eQVzz/h, for the isotope's tabulated quadrupole moment Q (Stone, IAEA, INDC(NDS)-0833, 2021).", "The remaining notes are on the crystal's structure and ground state.", "r²SCAN puts Cu's and Ag's filled d levels too high, so such a compound's gap is typically 0.6 to 1.1 eV too narrow, and can close."], "structure": {"cell": {"a": 9.941}, "sites": [["Ag", "24f", 0.3585, 0, 0.25], ["Cu", "8a", 0.125, 0.125, 0.125], ["Se", "16e", 0.2596, 0.2596, 0.2596]], "relaxed_in": "r²SCAN", "starting_structure": "a guess, made by putting other elements into another crystal's structure, and relaxing or resizing it with learned potentials"}, "values": {"sites": {"Ag": {"Vzz_1e21_V_per_m2": 3.75, "asymmetry": 0.74}, "Cu": {"Vzz_1e21_V_per_m2": -6.96, "asymmetry": 0.0, "Vzz_axis": "along ⟨111⟩ (towards a neighbouring Se)", "isotope": "63Cu", "quadrupole_coupling_size_MHz": 37.0, "highest_NQR_line_MHz": 18.5}, "Se": {"Vzz_1e21_V_per_m2": -6.52, "asymmetry": 0.0}}}, "ground_state": {"method": "r²SCAN", "program": "dft", "energy_above_hull_meV_per_atom": 5, "magnetic_order": "none"}, "notes_on_the_results": {"notes": ["Among the atoms of Cu, Vzz lies along 4 different directions.", "By Löwdin's projections, Cu's d orbitals hold 9.79 electrons, and dxy + dx²−y² − (dxz + dyz)/2 − dz² is +0.14, with z along the axis of Vzz. These counts move charge from anions to cations, so they compare only between sites with like neighbours, and to about 0.03 electron. A positive imbalance makes Vzz more positive, but uneven p orbitals, which aren't counted, often outweigh it."]}, "run_times": {"this_property": ["r²SCAN single point with electric field gradients (24 atoms, 5×5×5 k-mesh): 45 s on 4 vCPUs (AMD EPYC).", "r²SCAN single point (24 atoms, 5×5×5 k-mesh): 61 s on 4 vCPUs (AMD EPYC).", "Together these used 7.1 vCPU-minutes."]}}